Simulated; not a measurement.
{"formula": "Ca2CuF6", "space_group": "Cmce", "property": "magnetic ground state among collinear orders", "method": {"name": "r²SCAN+U (U = 3 eV on Cu)", "program": "dft", "known_error": "It can choose the wrong order, or give one to a crystal that really has none, and on three antiferromagnets of divalent Cu in our tests, r²SCAN with a U made the strongest coupling 1.3 to 1.9 times the measured one. Its competing phases and elements may have used one too. Put on one zero, their energies agreed within 0.13 meV per atom in nine of ten, but about one magnetic run in fifty ended in another state."}, "notes": ["The moments are spins alone, and a site's is that within a sphere whose radius is about 0.4 of its atom's shortest bond.", "A label such as F2 counts that element's sites, in the structure's order.", "In our tests on five chlorides and bromides, the gap in r²SCAN with a U was up to 1.5 eV too narrow. We have tested no fluoride, whose gap may be several eV too narrow."], "caution": "Some of these results are doubtful; see the notes after them.", "values": {"magnetic_order": "ferromagnetic", "kind_of_order_is_decided_in_this_method": false, "net_moment_μB_per_formula_unit": 1.0, "magnetisation_T": 0.1, "site_moments_μB": {"Cu": 0.79, "F2": 0.05}, "list_of_orders": [{"order": "spins opposed in none of the Cu–Cu pairs at 3.82 Å, none at 5.40 Å and all at 8.36 Å", "energy_meV_per_magnetic_atom": 0.0}, {"order": "parallel spins", "energy_meV_per_magnetic_atom": 0}, {"order": "spins opposed in half of the Cu–Cu pairs at 3.82 Å, all at 5.40 Å and half at 8.36 Å", "energy_meV_per_magnetic_atom": 0.0}, {"order": "spins opposed in half of the Cu–Cu pairs at 3.82 Å, half at 5.40 Å and half at 8.36 Å", "energy_meV_per_magnetic_atom": 0.0}, {"order": "spins opposed in all of the Cu–Cu pairs at 3.82 Å, none at 5.40 Å and all at 8.36 Å", "energy_meV_per_magnetic_atom": 0.1}]}, "structure": {"cell": {"a": 15.818, "b": 5.405, "c": 5.399}, "sites": [["Ca", "8d", 0.3356, 0, 0], ["Cu", "4a", 0, 0, 0], ["F", "8e", 0.25, 0.2386, 0.25], ["F", "16g", 0.0835, 0.1779, 0.8211]], "relaxed_in": "r²SCAN+U (U = 3 eV on Cu)", "starting_structure": "a guess, made by putting other elements into another crystal's structure, and relaxing or resizing it with learned potentials"}, "ground_state": {"method": "r²SCAN+U", "program": "dft", "energy_above_hull_meV_per_atom": 4}, "notes_on_the_results": {"notes": ["By their coarse meshes of k-points, the list's energies can be several meV off.", "The lowest orders that were compared lie within 1 meV per magnetic atom of each other, so in this method the crystal would order only below about 10 K, if at all, unless other pairs of spins couple more strongly.", "The magnetic order is undecided, since the lowest states are too close to rank with confidence. One of them has opposed spins and no net moment, and the values are for another.", "This is the lowest state found from eight collinear starts. The list's distances and energies, per Cu, are from rougher runs with fewer k-points, on the structure relaxed from parallel spins. The list leaves out further states, from +0.1 up.", "The electrons with a U may settle in several states, and this is the lowest that a search found in this cell."]}}